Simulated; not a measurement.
{"formula": "HfZrTiNiPd3As4", "space_group": "Pm", "property": "orbital make-up of the electronic states", "method": {"name": "r²SCAN, with Löwdin's projections of the states", "program": "our DFT code", "known_error": "In our tests on 61 crystals, our DFT code and VASP agreed within 0.05 eV on a centre and 1 point on a share nine times in ten, but another choice of orbitals often changes a share by 10 to 60% of itself, and typically moves a centre by 0.1 eV, or by 0.3 for an early metal's d and 0.7 for a metal's p."}, "notes": ["Our DFT code projects the states on free atoms' orbitals, made orthogonal by Löwdin's method, and our own script averages over energy, so counts and shares are approximate.", "A shell's centre is the mean energy of the middle 80% of its filled states, over all its element's atoms, and its marks are the means around their 10% and 90% points. Its count includes its share of the bonds, so a formally empty shell has one too.", "Energies are from the Fermi level, and states are counted down to −12 eV, or −17 for Hf 5d, Zr 4d, Ti 3d, As 4s and As 4p. A shell may have gaps between its marks, so its centre is a mean and needn't be a level. Weight in a distant band can pull a mark far out, and the centre too.", "Densities of states are of both spins, and are converged to about 5%, except beside narrow peaks and in dips. Those at the Fermi level are averaged over about 0.1 eV, so beside a steep edge they take in its tail.", "The rest of the states lies in shells that aren't named, such as most elements' outer s, or in no orbital, as between the atoms. Most metals' empty p shells aren't projected on, so their neighbours' counts and shares take in part of that weight.", "These states are calculated without spin–orbit coupling, which would split Hf 5d."], "structure": {"cell": {"a": 6.458, "b": 3.849, "c": 7.562, "beta": 90.14}, "sites": [["Hf", "1a", 0, 0, 0], ["Zr", "1b", 0.083, 0.5, 0.383], ["Ti", "1a", 0.5034, 0, 0.8778], ["Ni", "1b", 0.1696, 0.5, 0.7519], ["Pd", "1a", 0.3924, 0, 0.2658], ["Pd", "1a", 0.9106, 0, 0.6349], ["Pd", "1b", 0.6878, 0.5, 0.1311], ["As", "1a", 0.3111, 0, 0.5916], ["As", "1a", 0.7892, 0, 0.3213], ["As", "1b", 0.2908, 0.5, 0.0493], ["As", "1b", 0.7685, 0.5, 0.8064]], "relaxed_in": "r²SCAN", "starting_structure": "a calculated one from the Open Quantum Materials Database"}, "values": {"filled_shells": {"Hf 5d": {"electrons_per_atom": 3.1, "centre_eV": -3.25, "lower_mark_eV": null, "upper_mark_eV": -0.7}, "Zr 4d": {"electrons_per_atom": 3.0, "centre_eV": -3.01, "lower_mark_eV": -7.5, "upper_mark_eV": -0.8}, "Ti 3d": {"electrons_per_atom": 2.9, "centre_eV": -2.24, "lower_mark_eV": -6.2, "upper_mark_eV": -0.6}, "Ni 3d": {"electrons_per_atom": 8.9, "centre_eV": -2.09, "lower_mark_eV": -3.9, "upper_mark_eV": -0.9}, "Pd 4d": {"electrons_per_atom": 9.2, "centre_eV": -3.81, "lower_mark_eV": -5.7, "upper_mark_eV": -1.8}, "As 4s": {"electrons_per_atom": 1.6, "centre_eV": -12.09, "lower_mark_eV": -13.0, "upper_mark_eV": -7.4}, "As 4p": {"electrons_per_atom": 3.8, "centre_eV": -4.2, "lower_mark_eV": -6.4, "upper_mark_eV": -1.2}}, "states_at_the_fermi_level_per_eV_per_atom": 0.1, "mean_states_per_eV_per_atom_in_ranges_from_the_fermi_level": {"−1.5 to 0 eV": 0.57, "−0.3 to 0 eV": 0.15, "0 to 0.3 eV": 0.29, "0 to 1.5 eV": 0.59}, "shares_at_the_fermi_level_percent": {"Ti 3d": 26, "As 4p": 21, "Pd 4d": 15, "Ni 3d": 12, "Zr 4d": 11, "Hf 5d": 10, "As 4s": 1, "the rest": 4}, "states_at_the_fermi_level_per_eV_per_atom_of_its_element": {"Hf 5d": 0.11, "Zr 4d": 0.13, "Ti 3d": 0.3, "Ni 3d": 0.14, "Pd 4d": 0.056, "As 4s": 0.003, "As 4p": 0.062}}, "ground_state": {"method": "r²SCAN", "program": "our DFT code", "energy_above_hull_meV_per_atom": 17, "magnetic_order": "none"}, "notes_on_the_results": {"notes": ["Part of Hf 5d lies far down, among the s bands, which pull its lower mark down to −8.6 eV, so that isn't given as a value.", "Within 1.5 eV of the Fermi level the density of states, per eV and atom and averaged over about 0.1 eV, is highest (0.93) at −0.80 eV. Within 1.5 eV of the Fermi level it is lowest (0.10) at −0.05 eV."]}, "run_times": {"this_property": ["Our DFT code, r²SCAN single point with density of states (11 atoms, 270 k-points, 1,530-point k-mesh for the density of states): 2.8 min on 16 vCPUs (Intel Xeon)."]}}